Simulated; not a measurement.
{"formula": "Tl2Cu2SnS4", "space_group": "Ibam", "property": "relaxed structure and ground state", "method": {"name": "r²SCANh", "program": "dft", "in_general": "The crystal is relaxed with density functional theory in a plane-wave PAW code, using r²SCANh, a hybrid of r²SCAN with a tenth of exact exchange, with spin. DFT starts from a learned potential's guess (PET-MAD or PET-OMat) where that lies near the starting structure, and from the starting structure too where the guess goes far. A few collinear magnetic orders are tried wherever a moment survives, and the relaxation keeps the starting symmetry unless such an order lowers it. All this is at 0 K, for perfectly ordered crystals, without zero-point energy, spin–orbit coupling, a Hubbard U or long-range dispersion forces. Here r²SCAN relaxes each crystal first and searches its magnetic orders. r²SCANh then relaxes it again on a coarser k-mesh, and its energy is corrected to the usual mesh by the change that r²SCAN shows between the two. That leaves an error of about 2 meV per atom in an insulator, and up to 20 in a metal. Where both functionals give a crystal no moments and a gap of over 0.15 eV, and r²SCAN shows that the coarser mesh displaces its structure, that is corrected in the same way.", "caveats": ["Spin–orbit coupling, which is left out, may narrow this gap. In our tests on 202 insulators with thallium, pooled over methods from PBE and r²SCAN to hybrids and G₀W₀, it took 0.15 eV off the gap in the median, and up to 1.0."]}, "structure": {"cell": {"a": 5.317, "b": 11.456, "c": 13.603}, "sites": [["Tl", "8j", 0.2367, 0.3787, 0], ["Cu", "8g", 0, 0.2762, 0.25], ["Sn", "4a", 0, 0, 0.25], ["S", "16k", 0.2312, 0.1297, 0.1447]], "relaxed_in": "r²SCANh", "starting_structure": "a measured one from the Crystallography Open Database", "before_relaxation": {"space_group": "Ibam", "cell": {"a": 5.379, "b": 11.268, "c": 13.413}, "sites": [["Tl", "8j", 0.2345, 0.3784, 0], ["Cu", "8g", 0, 0.2809, 0.25], ["Sn", "4a", 0, 0, 0.25], ["S", "16k", 0.2309, 0.1283, 0.1415]]}}, "values": {"volume_Å3_per_atom": 23.02, "density_g_per_cm3": 6.27, "formation_energy_eV_per_atom": -0.445, "band_gap_eV": 1.09, "least_direct_gap_eV": 1.53, "magnetic_order": "none"}, "measured": ["Measured at 175 K: a = 5.379 Å, b = 11.268 Å and c = 13.413 Å (McGuire et al., Chemistry of Materials, 2005; COD 4000522). The relaxed volume is 1.9% larger. In the measured cell, the relaxed fractional coordinates put every atom within 0.06 Å of its measured place."], "notes_on_the_results": {"notes": ["Relaxed Tl₂Cu₂SnS₄: space group Ibam, 18 atoms in the primitive cell, 23.02 Å³ per atom, 6.27 g/cm³", "Neighbours: Tl has 8 S at 3.29 to 3.49 Å and 1 Tl at 3.75 Å [TlS₈ cube]. Cu has 4 S (2 at 2.29 and 2 at 2.53 Å) and 2 Cu at 2.73 Å [CuS₄ tetrahedron, uneven bonds, angles 97 to 124°]. Sn has 4 S at 2.40 Å [SnS₄ tetrahedron, angles 104 to 118°]. S has 2 Cu at 2.29 and 2.53 Å, 1 Sn at 2.40 Å and 4 Tl at 3.29 to 3.49 Å. The shortest Cu–Sn distance is 3.16 Å, Tl–Cu 3.81 Å and Tl–Sn 3.93 Å.", "Formation energy: −0.445 eV per atom, from hcp Tl (space group P6_3/mmc), fcc Cu (space group Fm-3m), grey Sn (space group Fd-3m) and orthorhombic S₈ (space group Fddd).", "Magnetism: no moments. No lower state with moments came from a search in r²SCAN, or from a start with high spins in r²SCANh.", "r²SCAN had relaxed the crystal to 23.01 Å³ per atom.", "Band gap (r²SCANh): 1.09 eV, indirect, from a point near k = (0.35, 0, 0) to Γ. The least direct gap is 1.53 eV, at Γ. Spin–orbit coupling, which is left out, may narrow this gap. In our tests on 202 insulators with thallium, pooled over methods from PBE and r²SCAN to hybrids and G₀W₀, it took 0.15 eV off the gap in the median, and up to 1.0. On this structure r²SCAN's gap is 0.52 eV, and its least direct gap is 0.89 eV. Here k is in the reciprocal axes of the conventional cell."]}, "run_times": {"this_calculation": ["r²SCAN single point, 3 runs (18 atoms): from 14 s (24 k-points) to 33 s (192 k-points) on 4 vCPUs (Intel Xeon), summing to 62 s.", "r²SCAN single point (18 atoms, 192 k-points): 8 s on 16 vCPUs (AMD EPYC).", "r²SCAN relaxation, 2 runs (18 atoms): 22 s (135 k-points, 2 steps) and 2.5 min (72 k-points, 8 steps) on 4 vCPUs.", "r²SCANh single point, 3 runs (18 atoms): from 28 s (45 k-points) to 95 s (24 k-points, spin-polarised) on 16 vCPUs, summing to 2.9 min.", "r²SCANh single point, 2 runs (18 atoms, 24 k-points): 1.9 min and 2.8 min (spin-polarised) on 16 vCPUs (AMD EPYC).", "PBEsol+U single point (18 atoms, 16 k-points, spin-polarised): 21 s on 4 vCPUs (Intel Xeon Platinum 8375C).", "r²SCANh relaxation (18 atoms, 24 k-points, 5 steps): 70 s on 16 vCPUs (AMD EPYC).", "r²SCAN single point with band energies, 2 runs (18 atoms, 72 k-points): 6 s (bands at 25 k-points) and 12 s (bands at 74 k-points) on 16 vCPUs (AMD EPYC).", "r²SCANh single point with band energies (18 atoms, 45 k-points, bands at 6 k-points): 48 s on 16 vCPUs (AMD EPYC).", "Together these used 3.0 vCPU-hours."]}}